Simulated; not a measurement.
{"formula": "K2UZrS6", "space_group": "P2_1/c", "property": "electric field gradients and quadrupole couplings", "method": {"name": "r²SCAN+rVV10", "program": "dft", "known_error": "In our tests on 74 crystals, 83 quadrupole couplings of various elements lay typically 10% from the measured ones, and within 25% four times in five, though small ones can be far off."}, "notes": ["The gradients are for atoms at rest. Vzz is the tensor's principal value of largest size. A coupling is the size of eQVzz/h, for the isotope's tabulated quadrupole moment Q (Stone, IAEA, INDC(NDS)-0833, 2021). A site's number counts its element's sites in the structure's order.", "Spin–orbit coupling is left out, which can move the gradients at and beside U. In our tests it moved some heavy elements' by next to nothing, and Bi's in Bi₂Se₃ by over half.", "The remaining notes are on the crystal's structure and ground state.", "With spin–orbit coupling a gap in r²SCAN+rVV10 is usually too narrow, so it needn't be nearer the real one than the gap without."], "caution": "Some of these results are doubtful; see the notes after them.", "values": {"sites": {"K": {"Vzz_1e21_V_per_m2": 0.64, "asymmetry": 0.79, "Vzz_axis": "at 84° to its shortest bond (to S)", "isotope": "39K", "quadrupole_coupling_size_MHz": 0.937, "highest_NQR_line_MHz": 0.515}, "U": {"Vzz_1e21_V_per_m2": null}, "Zr": {"Vzz_1e21_V_per_m2": 0.134, "asymmetry": 0.73, "isotope": "91Zr", "quadrupole_coupling_size_MHz": 0.569, "highest_NQR_line_MHz": 0.157}, "S1": {"Vzz_1e21_V_per_m2": 0.65, "asymmetry": 0.61, "isotope": "33S", "quadrupole_coupling_size_MHz": 1.1, "highest_NQR_line_MHz": 0.583}, "S2": {"Vzz_1e21_V_per_m2": -0.73, "asymmetry": 0.85, "isotope": "33S", "quadrupole_coupling_size_MHz": 1.23, "highest_NQR_line_MHz": 0.684}, "S3": {"Vzz_1e21_V_per_m2": -0.72, "asymmetry": 0.91, "isotope": "33S", "quadrupole_coupling_size_MHz": 1.21, "highest_NQR_line_MHz": 0.683}}}, "structure": {"cell": {"a": 7.064, "b": 7.092, "c": 12.278, "beta": 125.07}, "sites": [["K", "4e", 0.2564, 0.0311, 0.7504], ["U", "2a", 0, 0, 0], ["Zr", "2d", 0.5, 0, 0.5], ["S", "4e", 0.1955, 0.0043, 0.2497], ["S", "4e", 0.2419, 0.7155, 0.0273], ["S", "4e", 0.3124, 0.215, 0.0278]], "relaxed_in": "r²SCAN+rVV10", "starting_structure": "a calculated one from the Alexandria database"}, "ground_state": {"method": "r²SCAN+rVV10", "program": "dft", "energy_above_hull_meV_per_atom": 75, "magnetic_order": "none"}, "notes_on_the_results": {"notes": ["In 10²¹ V/m², Vzz comes out as −0.67 (asymmetry 0.67) at U. That isn't given as a value, since the f shell may be partly filled, and this calculation can't be relied on for which of its orbitals are filled.", "Where the asymmetry is near 1, Vzz's sign and axis say little.", "The remaining notes are on the crystal's structure and ground state.", "At its size, the gap in r²SCAN+rVV10 is typically 20 to 40% too narrow, by our tests, and can be under half the real one."]}, "run_times": {"this_property": ["r²SCAN+rVV10 single point with electric field gradients (20 atoms, 72 k-points): 37 s on 16 vCPUs (Intel Xeon)."]}}